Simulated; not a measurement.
{"formula": "Ag3Ga6Al", "space_group": "P-3m1", "property": "orbital make-up of the electronic states", "method": {"name": "r²SCAN, with Löwdin's projections of the states", "program": "our DFT code", "known_error": "In our tests on 61 crystals, our DFT code and VASP agreed within 0.05 eV on a centre and 1 point on a share nine times in ten, but another choice of orbitals often changes a share by 10 to 60% of itself, and typically moves a centre by 0.1 eV, or by 0.3 for an early metal's d and 0.7 for a metal's p."}, "notes": ["Our DFT code projects the states on free atoms' orbitals, made orthogonal by Löwdin's method, and our own script averages over energy, so counts and shares are approximate.", "A shell's centre is the mean energy of the middle 80% of its filled states, over all its element's atoms, and its marks are the means around their 10% and 90% points. Its count includes its share of the bonds, so a formally empty shell has one too.", "Energies are from the Fermi level, and states are counted down to −12 eV, or −17 for Ga 4s, Ga 4p and Al 3p. A shell may have gaps between its marks, so its centre is a mean and needn't be a level. Weight in a distant band can pull a mark far out, and the centre too.", "Densities of states are of both spins, and are converged to about 5%, except beside narrow peaks and in dips. Those at the Fermi level are averaged over about 0.1 eV, so beside a steep edge they take in its tail.", "The rest of the states lies in shells that aren't named, such as most elements' outer s, or in no orbital, as between the atoms. Most metals' empty p shells aren't projected on, so their neighbours' counts and shares take in part of that weight."], "structure": {"cell": {"a": 3.056, "c": 21.154}, "sites": [["Ag", "1a", 0, 0, 0], ["Ag", "2c", 0, 0, 0.3009], ["Ga", "2d", "1/3", "2/3", 0.1004], ["Ga", "2d", "1/3", "2/3", 0.4019], ["Ga", "2d", "1/3", "2/3", 0.7996], ["Al", "1b", 0, 0, 0.5]], "relaxed_in": "r²SCAN", "starting_structure": "a calculated one from the Alexandria database"}, "values": {"filled_shells": {"Ag 4d": {"electrons_per_atom": 9.7, "centre_eV": -5.48, "lower_mark_eV": -6.6, "upper_mark_eV": -4.2}, "Ga 4s": {"electrons_per_atom": 1.2, "centre_eV": -5.87, "lower_mark_eV": -10.1, "upper_mark_eV": -1.3}, "Ga 4p": {"electrons_per_atom": 2.1, "centre_eV": -4.13, "lower_mark_eV": -8.9, "upper_mark_eV": -0.7}, "Al 3p": {"electrons_per_atom": 1.9, "centre_eV": -5.06, "lower_mark_eV": -9.7, "upper_mark_eV": -1.1}}, "states_at_the_fermi_level_per_eV_per_atom": 0.27, "mean_states_per_eV_per_atom_in_ranges_from_the_fermi_level": {"−1.5 to 0 eV": 0.31, "−0.3 to 0 eV": 0.29, "0 to 0.3 eV": 0.27, "0 to 1.5 eV": 0.32}, "shares_at_the_fermi_level_percent": {"Ga 4p": 53, "Ga 4s": 20, "Ag 4d": 6, "Al 3p": 6, "the rest": 15}, "states_at_the_fermi_level_per_eV_per_atom_of_its_element": {"Ag 4d": 0.055, "Ga 4s": 0.092, "Ga 4p": 0.24, "Al 3p": 0.16}}, "ground_state": {"method": "r²SCAN", "program": "our DFT code", "energy_above_hull_meV_per_atom": 85, "magnetic_order": "none"}, "notes_on_the_results": {"notes": ["Within 1.5 eV of the Fermi level the density of states, per eV and atom and averaged over about 0.1 eV, is highest (0.38) at +0.95 eV. Within 1.5 eV of the Fermi level it is lowest (0.26) at +0.05 eV."]}, "run_times": {"this_property": ["Our DFT code, r²SCAN single point with density of states (10 atoms, 507 k-points, 2,500-point k-mesh for the density of states): 20 s on 16 vCPUs (AMD EPYC)."]}}